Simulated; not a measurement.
{"formula": "BaFeBr4", "space_group": "I4_122", "property": "relaxed structure and formation energy", "method": {"name": "r²SCAN+U+rVV10 (U = 2.5 eV on Fe)", "program": "dft", "known_error": "On oxides and halides with a U in our tests, it missed measured formation enthalpies by 0.03 eV per atom and volumes by 2% on average. Its competing phases and elements may have used any of our builds. Put on one zero, their energies agreed within 0.13 meV per atom in nine of ten, but about one magnetic run in fifty ended in another state."}, "notes": ["A learned potential took the relaxation's first steps, and DFT finished it. No distortion of lower symmetry was looked for, except any that an order of spins or orbitals brings, so the crystal may be unstable against one.", "The hull is built from a list of measured and predicted phases of these elements, in the same method. Most of those were relaxed by a learned potential and then loosely by DFT, which in a few left the potential's cell as it was.", "The energies of the metals with a U, and of O₂, F₂ and Cl₂, each have a shift that is fitted to measured formation enthalpies.", "The formation energy is relative to bcc Ba, Fe's fitted energy and solid Br₂.", "Our list of phases has no other structure of this formula, so none was compared.", "In our tests on five chlorides and bromides, the gap in r²SCAN with a U was up to 1.5 eV too narrow.", "r²SCAN+U+rVV10 can choose the wrong magnetic order, or give one to a crystal that really has none.", "With a U, an order of the d orbitals can distort a crystal far more than it really does."], "caution": "Some of these results are doubtful; see the notes after them.", "values": {"formation_energy_eV_per_atom": -1.608, "energy_above_hull_meV_per_atom": 90, "band_gap_eV": 2.88, "gap_is_direct": false, "least_direct_gap_eV": 2.94, "density_g_per_cm3": 3.8, "volume_Å3_per_atom": 37.35, "magnetic_order": "antiferromagnetic", "kind_of_order_is_decided_in_this_method": true, "net_moment_μB_per_formula_unit": 0.0, "dimensions_of_bonding": 3, "is_polar": false, "nearest_neighbours_Å": {"Fe–Br": 2.45, "Ba–Br": 3.25}, "neighbours": {"Ba": "8 Br (4 at 3.25 and 4 at 3.36 Å)", "Fe": "4 Br at 2.45 Å [FeBr₄ tetrahedron, angles 100 to 117°]", "Br": "1 Fe at 2.45 Å and 2 Ba at 3.25 and 3.36 Å"}, "lowest_mixture_of_other_formulas": [{"formula": "BaBr2", "space_group": "Pnma", "share_of_atoms": 0.5, "formation_energy_eV_per_atom": -2.556, "structure_is_from": "the Materials Project"}, {"formula": "FeBr2", "space_group": "P-3m1", "share_of_atoms": 0.5, "formation_energy_eV_per_atom": -0.838, "structure_is_from": "the Materials Project"}], "energy_above_that_mixture_meV_per_atom": 90}, "structure": {"cell": {"a": 10.152, "c": 8.696}, "sites": [["Ba", "4a", 0, 0, 0], ["Fe", "4b", 0, 0, 0.5], ["Br", "16g", 0.0063, 0.1853, 0.3199]], "relaxed_in": "r²SCAN+U+rVV10 (U = 2.5 eV on Fe)", "before_relaxation": {"source": "a calculated one from the Alexandria database", "space_group": "I4_1/amd", "origin_choice": 2, "cell": {"a": 10.345, "c": 8.711}, "sites": [["Ba", "4a", 0, 0.75, 0.125], ["Fe", "4b", 0, 0.25, 0.375], ["Br", "16h", 0, 0.0683, 0.1965]]}}, "notes_on_the_results": {"notes": ["The crystal's relaxation began in space group I4_1/amd with 12 atoms in the primitive cell, and didn't keep that symmetry.", "Through its 8 Br, Ba shares edges with 4 Ba and 2 Fe, and corners with 4 Fe. Through its 4 Br, Fe shares edges with 2 Ba, and corners with 4 Ba.", "Occupations of the d shells' natural orbitals, out of 1 for each spin, with U = 2.5 eV on Fe: Fe, majority 1.00 × 5 and minority 0.99, 0.11, 0.08, 0.07, 0.05.", "The electrons with a U may settle in several states, and this is the lowest that a search found in this cell. The orbitals with a U have less symmetry than the starting structure, and the atoms were free to follow.", "The band gap is indirect, from a point near k = (0.49, 0.49, 0.44) to Γ. The least direct gap lies at a point near k = (0.49, 0.49, 0.44). Here k is in the reciprocal axes of the conventional cell."]}, "run_times": {"relaxation_and_ground_state": ["The learned potential PET-OMat, first guess at the structure, which DFT may not use (12 atoms): 15 s on 4 vCPUs (AMD EPYC).", "r²SCAN+U+rVV10 single point, 10 runs (12 atoms, spin-polarised): from 7 s (3×3×3 k-mesh) to 14 s (3×3×3 k-mesh, light settings) on 4 vCPUs (AMD EPYC), summing to 1.9 min.", "r²SCAN+U+rVV10 single point, 3 runs (24 atoms, 16 k-points, spin-polarised, light settings): 7 to 9 s each on 16 vCPUs (AMD EPYC), summing to 24 s.", "r²SCAN+U+rVV10 search for the lowest filling of the orbitals, 3 runs (12 atoms, 2×2×2 k-mesh, spin-polarised, light settings): 13 s to 1.9 min each on 4 vCPUs (AMD EPYC), summing to 3.7 min.", "r²SCAN+U+rVV10 relaxation, 5 runs (12 atoms, spin-polarised): from 9 s (3×3×3 k-mesh, 4 steps) to 19 s (3×3×3 k-mesh, 6 steps) on 16 vCPUs, summing to 66 s.", "r²SCAN+U+rVV10 single point (12 atoms, 3×3×3 k-mesh, light settings): 11 s on 4 vCPUs (AMD EPYC).", "r²SCAN+U+rVV10 single point with band energies, 4 runs (12 atoms, 5×5×5 k-mesh, spin-polarised): from 10 s (bands at 10 k-points) to 23 s (bands at 51 k-points) on 16 vCPUs (AMD EPYC), summing to 59 s.", "Together these used 64 vCPU-minutes."]}}